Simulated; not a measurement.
{"fragment": "SiH2N(CH3)2", "formula": "SiC2H8N", "face": "CoSi(100)", "about": "Part of a network of reactions for the thermal atomic layer deposition of CoSi on itself. The slab was cut from the crystal at rev-vdW-DF2's lattice (a = 4.419 Å), and is 7.5 Å thick, with its lowest 50% of atoms held and Co and Si outermost. In rev-vdW-DF2 it had the lowest surface energy, by only 1 to 3%, of 29 endings of 6 low-index faces that aren't polar, each in its smallest cell, at chemical potentials midway between those of the film's equilibria with its two neighbouring solids. In rev-vdW-DF2's tests of this slab with Cl, CO and an adatom, a finer k-mesh than the energies' moved an energy of adsorption by up to 0.008 eV (0.5%), a wider cell (where the site was the same) by 0.005 eV (0.3%), and more held layers by 0.01 eV (0.7%), where the percentages are of those energies' mean size. The clean slab has no moment in rev-vdW-DF2, but r²SCAN+rVV10 has a magnetic state that is 20 meV an atom lower, which isn't used.", "method": "Plane-wave PAW DFT. rev-vdW-DF2 made the structures and vibrations, from starts that learned potentials proposed, and r²SCAN+rVV10, optB88-vdW and RPBE are single points on those structures. optB88-vdW is close kin to rev-vdW-DF2, so their agreement shows little, and RPBE has no dispersion, so it binds large fragments too weakly. A star marks what is adsorbed. Each fragment is alone in its cell on a clean face, where a film that grows is crowded and rough. Energies are electronic, with no zero-point energy unless they say so. The slab is Co48Si48, with its lowest 48 atoms held, in a cell of 1.17 nm² by 25 Å, with a dipole correction. Its k-mesh is 2×2 shifted for structures and 3×3 for energies, which are extrapolated from a Gaussian smearing of 0.2 eV. Each energy had a search for lower electronic states. rev-vdW-DF2's also tested for a magnet, and the other methods have spin only where it found one. Free molecules and solids were relaxed in rev-vdW-DF2 too, in cells and meshes of their own, and each method has one cutoff for them and the slab. Atoms count as bonded within 1.22 times the sum of their covalent radii plus 0.1 Å, and hollows of different stacking aren't told apart. Wavenumbers are with the slab held still, so by the reduced mass the stretch of a bond to one of its atoms is too low, by up to about half where that atom is much the lighter.", "search": "The learned potential PET-MAD relaxed 112 starts, which were made by docking it at random sites. It then tried 64 changes to the lowest. Another learned potential relaxed 144 more starts. DFT relaxed 5 of the proposed structures.", "known_errors": ["Against 9 binding energies of H, O and small molecules on Ru, Rh and Ir, derived from measurements, the mean absolute error was 0.33 eV (29% of the mean size) in rev-vdW-DF2, 0.49 (43%) in r²SCAN+rVV10, 0.33 (29%) in optB88-vdW and 0.29 (25%) in RPBE. In rev-vdW-DF2, all of them were too strong. RPBE's error is mostly that of NH₃ and two alkanes, which it binds too weakly or not at all. In rev-vdW-DF2, 7 differences between them of over 0.2 eV (0.61 on average) were 25% off, and 100% had the right sign. So rev-vdW-DF2 missed our pass mark (0.2 eV and 25%, with differences under 50% off and 85% right in sign). Trends between faces are barely tested. No measured case had a halogen, a precursor or a large ligand, or was on Mo or a compound.", "A random 75 early fragments were searched again, about three times as hard and from another seed. In rev-vdW-DF2 that found a state over 0.1 eV lower (3% of a mean formation energy) in 6 of them, by at most 0.8 eV. The larger ones among them had had about 50 to 65 starts on PET-MAD, where later ones have 112."], "first_starts_that_became_something_else_on_PET-MAD": {"SiHN(CH3)2* + H*": 3}, "formation_energy_eV": {"reaction": "2 CH4(g) + NH3(g) + SiH4(g) → SiH2N(CH3)2* + 3.5 H2(g)", "rev-vdW-DF2": -0.47, "r²SCAN+rVV10": -0.58, "optB88-vdW": -0.32, "RPBE": 1.27, "range": "1.85 eV, 280% of their mean size (0.26 eV without RPBE)", "signs": "differ, but only by RPBE's"}, "in_rev-vdW-DF2": {"bonded": "N to 1 Si; Si to 2 Co and 2 Si; H to 1 Co", "bonds_to_the_slab_Å": {"N5–Si(s)": [1.97], "Si10–Co(s)": [2.21, 2.28], "Si10–Si(s)": [2.5, 2.85], "H11–Co(s)": [1.57]}, "own_bonds_Å": {"C1–N5": 1.48, "N5–C6": 1.48, "N5–Si10": 1.9, "Si10–H11": 1.74, "Si10–H12": 1.5}, "bader_charge_e": -0.09, "bader_charges_e": {"C1": 0.28, "N5": -1.49, "C6": 0.29, "Si10": 1.73}, "work_function_eV": {"clean": 4.79, "with_it": 3.91}, "d_band_centre_of_the_bonded_atoms_when_clean_eV": -1.2, "largest_move_of_a_slab_atom_Å": 0.22, "wavenumbers_cm-1": "93 121 156 207 225 228 300 329 355 366 433 523 534 622 722 882 951 1006 1071 1101 1141 1196 1367 1393 1407 1429 1436 1448 1701 2102 2765 2927 2939 2995 3001 3034", "poses_and_their_eV_above_it_on_the_structures_mesh": [["N to 1 Si; Si to 2 Co and 2 Si; H to 1 Co", 0.0], ["N to 1 Si; Si to 2 Co and 2 Si; H to 1 Co", 0.09], ["N to 1 Co; Si to 2 Co and 1 Si; H to 1 Co", 0.22], ["N to 1 Co; Si to 2 Co and 3 Si; H to 1 Co", 0.34], ["H to 1 Co (×2); Si to 2 Co and 2 Si", 0.46]], "structure_Å": "C1 0.00 0.00 2.53; H2 0.13 0.92 1.92; H3 0.36 0.24 3.55; H4 -1.07 -0.27 2.57; N5 0.79 -1.11 1.97; C6 0.63 -2.32 2.80; H7 -0.44 -2.58 2.87; H8 1.03 -2.14 3.81; H9 1.16 -3.17 2.34; Si10 2.55 -0.65 1.40; H11 3.10 -2.29 1.56; H12 3.21 -0.06 2.61; Si(s) 0.57 -1.30 0.02; Co(s) 2.26 0.20 -0.70; Si(s) 4.49 -0.67 -0.69; Co(s) 3.00 -2.28 0.00"}, "run_times": ["a search for a fragment's poses with the learned potential PET-MAD (108 atoms): 837 s on 16 vCPUs (AMD EPYC).", "relaxations with a learned potential, and not DFT (108 atoms): 25 s on one shared H100.", "rev-vdW-DF2 relaxation of a slab, 6 runs (96 to 108 atoms): 26 to 148 s each on 16 vCPUs (AMD EPYC).", "rev-vdW-DF2 single point on a slab, with a search for lower electronic states, 3 runs (96 to 108 atoms): 18 to 661 s each on 16 vCPUs (AMD EPYC).", "r²SCAN+rVV10 single point on a slab, with a search for lower electronic states, 2 runs (96 to 108 atoms): 173 to 246 s each on 16 vCPUs (AMD EPYC).", "optB88-vdW single point on a slab, with a search for lower electronic states, 2 runs (96 to 108 atoms): 42 to 76 s each on 16 vCPUs (AMD EPYC).", "RPBE single point on a slab, with a search for lower electronic states, 2 runs (96 to 108 atoms): 36 to 68 s each on 16 vCPUs (AMD EPYC).", "rev-vdW-DF2 force constants of an adsorbate by finite differences in the DFT code, 2 runs (108 atoms): 807 to 847 s each on 16 vCPUs (AMD EPYC)."]}